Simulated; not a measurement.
{"formula": "Na7Al3O8", "space_group": "P-1", "property": "Seebeck coefficient against doping and temperature", "of": {"carriers": "electrons"}, "method": {"name": "Boltzmann equation at a constant relaxation time, on HSE06's bands with spin–orbit coupling, as our own script fitted them to its levels and r²SCAN's", "program": "The DFT code and BoltzTraP2 26.3.1", "known_error": "In our only tests with gaps over 1 eV in r²SCAN, on three oxides and TiCoSb, whose gaps reach 2.2 eV, it fell short of all 14 measured coefficients, typically by a third. Our checks add no k-points between the lines that a note describes, so a value can occasionally be off by several times what they show, above all where many bands cross near an edge, as in a supercell."}, "notes": ["Each mass is that of one parabolic band with as many electrons and the same conductivity or Seebeck coefficient.", "The values without an axis are for grains of all orientations side by side. In so low a symmetry the axes are the conductivity's principal ones, which are found anew at each doping and temperature.", "While one sign of carrier conducts, the coefficient depends on how the relaxation time changes with energy, and not on its length. The second set of values has scattering in proportion to the density of states, which in doped crystals missed measurements by more, nearly always falling short, and sometimes had the wrong sign.", "The highest power factor is sought among the dopings of 10¹⁷ to 10²¹ per cm³ that give the coefficient the carriers' own sign, and leave the Fermi level within 0.5 eV of the gap.", "Doping only moves the Fermi level in the static crystal's bands, which is crude at 10²¹ per cm³. Phonon drag and polarons are left out, and whether the crystal can be so doped or so heated isn't calculated.", "The remaining notes are on the crystal's structure and ground state.", "The gap in r²SCAN is typically 20 to 30% too narrow, by our tests."], "caution": "Some of these results are doubtful; see the notes after them.", "structure": {"cell": {"a": 5.837, "b": 7.928, "c": 11.265, "alpha": 69.42, "beta": 89.61, "gamma": 70.98}, "sites": [["Na", "2i", 0.0268, 0.209, 0.2285], ["Na", "2i", 0.0507, 0.1925, 0.7387], ["Na", "2i", 0.1264, 0.5879, 0.0564], ["Na", "2i", 0.16, 0.5978, 0.5498], ["Na", "2i", 0.2243, 0.0187, 0.0507], ["Na", "2i", 0.2436, 0.9898, 0.5561], ["Na", "2i", 0.3504, 0.4002, 0.8318], ["Al", "2i", 0.3337, 0.404, 0.3418], ["Al", "2i", 0.4324, 0.8004, 0.3633], ["Al", "2i", 0.4576, 0.8247, 0.8551], ["O", "2i", 0.0345, 0.4901, 0.2694], ["O", "2i", 0.14, 0.9072, 0.3947], ["O", "2i", 0.1774, 0.8671, 0.9179], ["O", "2i", 0.279, 0.3011, 0.0353], ["O", "2i", 0.3433, 0.2652, 0.5063], ["O", "2i", 0.4321, 0.5939, 0.3374], ["O", "2i", 0.4496, 0.7181, 0.7389], ["O", "2i", 0.477, 0.0596, 0.7749]], "relaxed_in": "r²SCAN", "starting_structure": "a measured one from the Crystallography Open Database"}, "values": {"net_doping_per_cm3": [1e+18, 1e+19, 1e+20, 1e+21], "seebeck_coefficient_microvolt_per_K": {"300 K": [-387, -198, -61, null], "600 K": [-477, -282, -112, null], "900 K": [-530, -334, -152, null]}, "seebeck_coefficient_with_scattering_by_density_of_states_microvolt_per_K": {"300 K": [-343, -158, -39, null], "600 K": [-430, -237, -78, null], "900 K": [-482, -286, -111, null]}, "seebeck_coefficient_by_axis_microvolt_per_K": {"best conducting": {"300 K": [-387, -198, -61, null], "600 K": [-477, -282, -113, null], "900 K": [-530, -334, -153, null]}, "second": {"300 K": [-387, -198, -61, null], "600 K": [-477, -282, -112, null], "900 K": [-530, -333, -151, null]}, "third": {"300 K": [-387, -198, -61, null], "600 K": [-477, -282, -112, null], "900 K": [-530, -334, -152, null]}}, "conductivity_over_relaxation_time_1e18_per_ohm_m_s": {"300 K": [0.064, 0.63, 6.1, null], "600 K": [0.062, 0.62, 6.0, null], "900 K": [0.06, 0.6, 5.9, null]}, "conductivity_over_relaxation_time_by_axis_1e18_per_ohm_m_s": {"best conducting": {"300 K": [0.065, 0.65, 6.2, null], "600 K": [0.064, 0.63, 6.1, null], "900 K": [0.062, 0.62, 6.0, null]}, "second": {"300 K": [0.064, 0.64, 6.1, null], "600 K": [0.063, 0.63, 6.1, null], "900 K": [0.061, 0.61, 5.9, null]}, "third": {"300 K": [0.061, 0.61, 5.8, null], "600 K": [0.06, 0.59, 5.7, null], "900 K": [0.058, 0.58, 5.6, null]}}, "fermi_level_above_the_conduction_band_bottom_eV": {"300 K": [-0.05, 0.02, 0.17, null], "600 K": [-0.16, -0.03, 0.16, null], "900 K": [-0.28, -0.1, 0.14, null]}, "conductivity_mass_in_electron_masses": {"300 K": [0.44, 0.45, 0.47, null], "600 K": [0.45, 0.46, 0.47, null], "900 K": [0.47, 0.47, 0.48, null]}, "seebeck_mass_in_electron_masses": {"300 K": [0.44, 0.44, 0.44, null], "600 K": [0.44, 0.44, 0.45, null], "900 K": [0.44, 0.44, 0.45, null]}, "highest_power_factor_over_relaxation_time_1e10_W_per_m_K2_s": {"300 K": 2.7, "600 K": 7.6, "900 K": 14}, "doping_at_that_power_factor_per_cm3": {"300 K": 3e+19, "600 K": 7e+19, "900 K": 1e+20}, "seebeck_coefficient_at_that_power_factor_microvolt_per_K": {"300 K": -132, "600 K": -134, "900 K": -137}, "gap_of_these_bands_eV": 4.51}, "ground_state": {"method": "r²SCAN", "program": "dft", "energy_above_hull_meV_per_atom": 0, "magnetic_order": "none"}, "notes_on_the_results": {"notes": ["The bands are r²SCAN's, corrected by a fit to HSE06's own levels at 37 k-points. Near the edges the fit misses a point that is left out of it by about 2 meV, on average.", "The bands have a gap of 4.51 eV, against a gap of 3.54 eV in r²SCAN with spin–orbit coupling.", "Within 0.3 eV of their bottom, the conduction bands have minima at Γ (one valley).", "The sums count the calculated bands' states within 1.2 eV of the band edges, with BoltzTraP2's limit on the Fermi function's argument (fd._FD_XMAX) set to 60. For the second set, our script finds the mean squared velocity at each energy in bins of 0.005 meV, on up to eight randomly shifted k-meshes.", "BoltzTraP2 interpolated the bands from 1,090 k-points that symmetry leaves distinct, and misses further points near the edges by about 1 meV. The crystal's lattice planes lie up to 10.5 Å apart, so each k-point near a band edge was put on a line of 16 across the zone, at right angles to those planes. As a check, the sums were repeated with lines of half as many, and with a Fourier series that is smoother from one line to the next, each time with other random shifts. That changes the given tables of Seebeck coefficients and conductivities by 1% or less, with a coefficient's size taken as at least 86 μV/K and at most 500.", "A null Seebeck coefficient at one doping is where the Fermi level would lie over 0.5 eV beyond the gap, which wasn't calculated."]}, "run_times": {"this_property": ["r²SCAN+SOC single point with band energies, 5 runs (36 atoms, 24 k-points): from 28 s (bands at 7 k-points) to 2.0 min (bands at 53 k-points) on 16 vCPUs (Intel Xeon), summing to 6.8 min.", "Gaussian-process model of a hybrid's correction to the bands, 3 runs: 1 to 2 s each on 4 vCPUs (AMD EPYC), summing to 5 s.", "HSE06+SOC single point with band energies, 5 runs (36 atoms, 12 k-points, bands at 6 k-points, light settings): 77 s to 2.0 min each on 32 vCPUs, summing to 8.4 min.", "r²SCAN+SOC single point with band energies, 14 runs (36 atoms, 24 k-points): from 80 s to 5.2 min (both of those: bands at 66 k-points) on 16 vCPUs (Intel Xeon), summing to 29 min.", "BoltzTraP2, band interpolation and Boltzmann transport, 3 runs (36 atoms, 22 bands): from 26 s (546 irreducible k-points) to 46 s (1,090 irreducible k-points) on 4 vCPUs (AMD EPYC), summing to 1.8 min.", "BoltzTraP2, band interpolation and search for valleys (36 atoms, 22 bands, 171 irreducible k-points): 5 s on 4 vCPUs (AMD EPYC).", "Together these used 14 vCPU-hours."]}}